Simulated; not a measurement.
{"formula": "Ni4Pd2Pt3", "space_group": "C2/m", "property": "magnetocrystalline anisotropy and orbital moments", "method": {"name": "r²SCAN with spin–orbit coupling, in the projected form, by second variation, summed by tetrahedra, without the spins' canting", "program": "dft", "known_error": "On 20 ferromagnetic metals in our tests, given their measured structures and orders, it had the measured easy direction for 16 and the anisotropy constant within a factor of two for 10, but another order can reverse its sign. r²SCAN has no unique form for spins that can tilt. On 60 random magnets with small cells, in the DFT code but with smearing, older PAW data and coarser k-meshes, the spin–orbit part in its multicollinear form, which we trust less, differed from the projected form's by a median of 21%, and had the other sign for 6."}, "notes": ["The anisotropy field is 2K/M, the magnetic hardness is √(K/μ₀M²), and the bound on the energy product is for a coercivity as large as that field.", "With so heavy an element, second variation can be a third off a self-consistent result.", "The anisotropy is for 0 K, and includes the dipolar energy. We haven't tested the orbital moments against measurements.", "An element's sites are numbered as they come in the structure.", "The remaining notes are on the crystal's structure and ground state.", "r²SCAN can give a metal moments that are too large, or that the real one lacks, and can choose the wrong order."], "values": {"anisotropy_constant_MJ_per_m3": 3.15, "anisotropy_energy_meV_per_magnetic_atom": 0.59, "easy_axis": "[3 0 −4]", "hard_axis": "[0.46 0 1]", "direction_is_clear_of_the_k_point_error": true, "anisotropy_field_T": 16, "magnetic_hardness_parameter": 3.91, "bound_on_the_energy_product_kJ_per_m3": 52, "spin_magnetisation_T": 0.51, "orbital_moments_μB": {"spins along [3 0 −4]": {"Ni1": 0.042, "Ni2": 0.05, "Pd": 0.009, "Pt1": 0.078, "Pt2": 0.1}, "spins along b": {"Ni1": 0.04, "Ni2": 0.046, "Pd": 0.014, "Pt1": 0.105, "Pt2": 0.09}}}, "structure": {"cell": {"a": 11.199, "b": 3.747, "c": 6.027, "beta": 107.87}, "sites": [["Ni", "4i", 0.1105, 0, 0.6742], ["Ni", "4i", 0.3298, 0, 0.9948], ["Pd", "4i", 0.2294, 0, 0.3234], ["Pt", "2a", 0, 0, 0], ["Pt", "4i", 0.4497, 0, 0.6699]], "relaxed_in": "r²SCAN", "starting_structure": "a calculated one from the Alexandria database"}, "ground_state": {"method": "r²SCAN", "program": "dft", "energy_above_hull_meV_per_atom": 59, "magnetic_order": "ferromagnetic"}, "notes_on_the_results": {"notes": ["Spin–orbit coupling is added to the collinear state by second variation. In r²SCAN the spin moments within atomic spheres are Ni1 0.98, Ni2 1.04, Pd 0.28, Pt1 0.35, Pt2 0.33 μB. The magnetic atoms are taken to be those of Ni1 and Ni2.", "The easiest direction is [3 0 −4]. Spins along b cost 0.59 meV per magnetic atom more, and along [0.46 0 1], the hardest, 0.90. The barrier between the first two is K = 3.15 MJ/m³, to within about 0.18 from the k-points and how they are summed.", "In meV per magnetic atom, the energy along b less that along [3 0 −4] is made of +0.53 from spin–orbit coupling in second variation with smearing, +0.07 from removing the smearing and +0.00 from the dipolar fields between the atoms (without a sample's shape). Half the change in each element's spin–orbit energy is Ni −0.08, Pd −0.12, Pt +0.53. That splits what two elements cause together equally between them, and would add up to the first part if second order were exact. Here the shares add up to +0.33, which is far from it, so they are at best a rough guide to which element causes the anisotropy.", "Orbital moments are means over a site's atoms, projected on orthogonalised (Löwdin) atomic orbitals, in second variation, and positive where parallel to the atom's spin.", "The dipolar part is summed over the spin density of the run without spin–orbit coupling. It leaves out each atom's field on itself, taking an atom to be all the points that lie nearest to it.", "In its projected form, r²SCAN sees the spin density only along the direction that is being tested, so a tilt of the spins away from that direction has no exchange field. Symmetry lets the spins cant when they lie along some of these directions. The projected form leaves out the energy of that canting, which can exceed the whole anisotropy, and reverse its sign.", "The finest k-mesh has 9,720 points. The directions' energies are summed on it by tetrahedra, which have no smearing but converge more slowly with the k-mesh. The density, the spin and orbital moments and the elements' shares have a Gaussian smearing of 0.1 eV. The PAW data and the cutoff, of 627 eV, are the defaults of the DFT code."]}, "run_times": {"this_property": ["r²SCAN single point (9 atoms, 360 k-points, spin-polarised): 2.3 min on 8 vCPUs (Intel Xeon).", "NumPy and SciPy, dipolar sum over the spin density: 8 s on 8 vCPUs (Intel Xeon).", "r²SCAN single point with force-theorem magnetic anisotropy, continued from the converged state, 2 runs (9 atoms, 360 k-points, spin-polarised): 20 min (2,880-point k-mesh for the non-self-consistent bands) and 36 min (9,720-point k-mesh for the non-self-consistent bands) on 8 vCPUs (Intel Xeon).", "Together these used 7.8 vCPU-hours."]}}